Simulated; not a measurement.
{"formula": "La4Au", "space_group": "I4/mmm", "property": "Mössbauer parameters", "of": {"nucleus": "197Au"}, "method": {"name": "r²SCAN", "program": "dft", "known_error": "Those of linear gold(I) were 11 to 38% too small, and those of square-planar gold(III) up to 1.9 mm/s off, most of all where the measured one is near zero. These runs use the DFT code's usual PAW data, as the ground state did."}, "notes": ["The hyperfine field rests on the calculated magnetic order, leaves out its orbital and dipolar parts, which can be as large, and isn't given as a value. It has hardly been tested at this nucleus, and may be several times off.", "Spin–orbit coupling is left out, which can move the gradients at and beside Au. In our tests it moved some heavy elements' by next to nothing, and Bi's in Bi₂Se₃ by over half.", "The gradients are those of the magnetic state, whose order, uneven filling of the orbitals or slight distortion can give a site a gradient or an asymmetry that the structure's symmetry forbids.", "The line was fitted to shifts from −1.47 to +2.45 mm/s, so one outside that range may be further off.", "The remaining notes are on the crystal's structure and ground state.", "r²SCAN can give a metal moments that are too large, or that the real one lacks, and can choose the wrong order."], "structure": {"cell": {"a": 3.812, "c": 23.338}, "sites": [["La", "4e", 0, 0, 0.1945], ["La", "4e", 0, 0, 0.4217], ["Au", "2a", 0, 0, 0]], "relaxed_in": "r²SCAN", "starting_structure": "a calculated one from the Alexandria database"}, "values": {"sites": {"Au": {"isomer_shift_mm_per_s": null, "quadrupole_splitting_mm_per_s": -1.4, "Vzz_1e21_V_per_m2": -13.2, "asymmetry": 0, "Vzz_axis": "along c", "contact_hyperfine_field_T": null}}}, "ground_state": {"method": "r²SCAN", "program": "dft", "energy_above_hull_meV_per_atom": null, "magnetic_order": "ferromagnetic"}, "notes_on_the_results": {"notes": ["The parameters are for atoms at rest. Velocities are for the γ ray of 77.3 keV. The splitting has the sign of eQVzz, for the ground level's tabulated quadrupole moment Q of +547 mb (Stone, IAEA, INDC(NDS)-0833, 2021).", "At Au the isomer shift comes out as +6.75 mm/s.", "At Au the calculation gives a contact hyperfine field of +41.3 T, counted as positive along the crystal's net spin moment.", "By Löwdin's projections in the DFT code, Au's d orbitals hold 9.59 electrons, and dxy + dx²−y² − (dxz + dyz)/2 − dz² is 0.00, with z along the axis of Vzz. These counts move charge from anions to cations, so they compare only between sites with like neighbours, and to about 0.03 electron. A positive imbalance makes Vzz more positive, but uneven p orbitals, which aren't counted, often outweigh it.", "The isomer shift is against a source in Pt, from the density at the nucleus by a straight line that is fitted to the measured shifts of 12 sites. It misses those by nearly a fifth of their range, so the shift isn't given as a value.", "The remaining notes are on the crystal's structure and ground state.", "We don't give the energy above the hull, which is in doubt."]}, "run_times": {"this_property": ["r²SCAN single point with electric field gradients (5 atoms, 2,700 k-points, spin-polarised): 8.4 min on 4 vCPUs (Intel Xeon).", "r²SCAN single point with electric field gradients on a coarser k-mesh as a check (5 atoms, 1,152 k-points, spin-polarised): 98 s on 4 vCPUs (Intel Xeon).", "r²SCAN single point, 2 runs (5 atoms, 675 k-points, spin-polarised): 98 s to 1.7 min each on 4 vCPUs (Intel Xeon).", "Together these used 54 vCPU-minutes."]}}